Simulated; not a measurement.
{"formula": "Cs2NaCl3", "space_group": "Cmcm", "property": "refractive index and optical absorption", "method": {"name": "r²SCAN+rVV10 by independent particles, moved to HSE06's gap, without excitons, local fields, phonons or spin–orbit coupling", "program": "dft", "known_error": "In our tests on 54 crystals with direct gaps over 1.2 eV, it missed the refractive index measured below the gap by 3% on average, while Abbe numbers were about a quarter too high, and absorption near the edge was often only half the measured."}, "notes": ["The onsets rest on HSE06's gap, which is too narrow in such halides, and leave out excitons, which lower a real edge and so take back part of that error. In our tests on five, that gap lay from 1.5 eV under the measured edge of absorption to 0.3 above it.", "The remaining notes are on the crystal's structure and ground state.", "The gap of a halide in r²SCAN+rVV10 is typically 25 to 35% too narrow, by our tests."], "structure": {"cell": {"a": 4.316, "b": 23.849, "c": 7.836}, "sites": [["Cs", "4c", 0, 0.0045, 0.25], ["Cs", "4c", 0, 0.8301, 0.25], ["Na", "4c", 0, 0.6546, 0.25], ["Cl", "4c", 0, 0.2176, 0.25], ["Cl", "8f", 0, 0.4164, 0.0086]], "relaxed_in": "r²SCAN+rVV10", "starting_structure": "a calculated one from the Alexandria database"}, "values": {"refractive_index_at_long_wavelengths": 1.6, "electronic_permittivity": 2.57, "refractive_index_at_589_nm": 1.62, "refractive_index_at_589_nm_by_polarisation": {"along a": 1.63, "along b": 1.63, "along c": 1.62}, "birefringence_at_long_wavelengths": 0.01, "birefringence_at_589_nm": 0.011, "abbe_number": 48, "onset_of_direct_absorption_at_1_per_μm_eV": 6.41, "onset_above_band_gap_eV": 0.18, "onset_of_direct_absorption_at_10_per_μm_eV": 7.17, "direct_absorption_at_589_nm_per_μm": 0, "efficiency_of_an_ideal_solar_cell_0.5_μm_thick_by_direct_absorption_percent": 0.0}, "ground_state": {"method": "r²SCAN+rVV10", "program": "dft", "energy_above_hull_meV_per_atom": 50, "magnetic_order": "none"}, "notes_on_the_results": {"notes": ["Every transition is moved up by 0.75 eV, which makes the least direct gap 6.24 eV, as in HSE06. That is also its band gap, to within 0.02 eV.", "The transition across r²SCAN+rVV10's least direct gap, at Γ, is allowed: its Kane energy 2|p|²/m is 1.10 eV, as a mean over polarisations (0.00 along a, 0.00 along b and 3.3 along c).", "Some polarisation reaches 1 per μm at 6.27 eV, and at 6.45 eV all of them do, a spread of 0.17 eV. By axis, it is first reached at 6.42 eV along a, 6.45 eV along b and 6.27 eV along c.", "Up to 13 eV, the mean ε₂, smoothed by 0.1 eV, has peaks of 3.2 at 8.7 eV and 2.9 at 10.6 eV."]}, "run_times": {"this_property": ["HSE06 single point with band energies (12 atoms, 36 k-points, bands at 4 k-points): 22 s on 16 vCPUs (Intel Xeon).", "r²SCAN+rVV10 single point with independent-particle optics (12 atoms, 60 k-points, 30-point k-mesh for the optics, 118 bands, k·p interpolation between the k-points): 74 s on 4 vCPUs (Intel Xeon).", "r²SCAN+rVV10 single point with independent-particle optics (12 atoms, 60 k-points, 1 k-point for the optics, 38 empty bands): 47 s on 4 vCPUs (Intel Xeon).", "Together these used 14 vCPU-minutes."]}}